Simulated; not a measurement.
{"formula": "Hf(H2PO4)(PO4)·2H2O", "space_group": "P2_1", "property": "band gap under pressure", "method": {"name": "r²SCAN+rVV10, from cells of slightly less and more volume with the shape and atoms relaxed, at 0 K", "program": "dft", "known_error": "In our tests of r²SCAN on nine mostly stiff crystals without moments, the gap's dE/d ln V was on average 1.0 eV from the measured one and its dE/dP 7 meV per GPa, though a soft crystal's error per GPa can be many times that."}, "notes": ["Its molecules, chains or layers are only weakly bound to one another, so the modulus, and any slope per GPa, is rough.", "The slopes leave out spin–orbit coupling, which can change them.", "The remaining notes are on the crystal's structure and ground state.", "The gap in r²SCAN+rVV10 is typically 20 to 30% too narrow, by our tests."], "caution": "Some of these results are doubtful; see the notes after them.", "structure": {"cell": {"a": 5.355, "b": 6.568, "c": 12.217, "beta": 100.97}, "sites": [["Hf", "2a", 0.1819, -0.0028, 0.3701], ["H", "2a", -0.0567, 0.1453, 0.9717], ["H", "2a", 0.0057, 0.0756, 0.0953], ["H", "2a", 0.1091, 0.4045, 0.1289], ["H", "2a", 0.168, 0.5719, 0.2223], ["H", "2a", 0.3554, 0.074, 0.0399], ["H", "2a", 0.5158, 0.9059, 0.8141], ["P", "2a", 0.2453, 0.4961, 0.4421], ["P", "2a", 0.3802, 0.5879, 0.8069], ["O", "2a", 0.0827, 0.5003, 0.5322], ["O", "2a", 0.1129, 0.5022, 0.7727], ["O", "2a", 0.0661, 0.1637, 0.0418], ["O", "2a", 0.1855, 0.6821, 0.3651], ["O", "2a", 0.186, 0.3077, 0.3689], ["O", "2a", 0.2131, 0.5244, 0.1529], ["O", "2a", 0.3548, 0.8238, 0.7952], ["O", "2a", 0.4655, 0.5287, 0.9324], ["O", "2a", 0.4298, 0.0042, 0.259], ["O", "2a", 0.4733, -0.0029, 0.5027]], "relaxed_in": "r²SCAN+rVV10", "starting_structure": "a calculated one from the Materials Project"}, "values": {"gap_slope_with_pressure_meV_per_GPa": null, "gap_slope_with_log_volume_eV": null, "least_direct_gap_slope_with_log_volume_eV": null, "hydrostatic_bulk_modulus_GPa": 24.5}, "ground_state": {"method": "r²SCAN+rVV10", "program": "dft", "energy_above_hull_meV_per_atom": 12, "band_gap_eV": 6.05, "band_gap_with_spin_orbit_eV": 5.95, "magnetic_order": "none"}, "notes_on_the_results": {"notes": ["With 2% less and more volume (steps of 0.02 in ln V), and the shape and atoms relaxed, the pressure changes by +0.55 and −0.43 GPa, which is a bulk modulus of 24.5 GPa. Each 1% of volume changes a by 0.16%, b by 0.12% and c by 0.74%, and the angles too.", "The r²SCAN+rVV10 gap changes by +29 meV when squeezed and by −55 meV when stretched. Those make no single slope. The squeezed side alone gives a dE/d ln V of −1.47 eV and the stretched side −2.75, and neither counts as a result.", "The least direct gap changes by +55 meV when squeezed and by −70 meV when stretched. Those make no single slope. The squeezed side alone gives a dE/d ln V of −2.73 eV and the stretched side −3.51, and neither counts as a result.", "Its elastic constants didn't settle whether the structure is mechanically stable, and these results are for it with its symmetry kept."]}, "run_times": {"this_property": ["r²SCAN+rVV10 relaxation in a fixed cell, 9 runs (38 atoms, 96 k-points): from 26 s (1 step) to 87 s (8 steps) on 16 vCPUs (AMD EPYC), summing to 10 min.", "r²SCAN+rVV10 single point with band energies, 3 runs (38 atoms, 24 k-points): from 19 s (bands at 36 k-points) to 29 s (bands at 35 k-points) on 16 vCPUs, summing to 68 s.", "Together these used 3.0 vCPU-hours."]}}